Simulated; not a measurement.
{"formula": "Mo2Co3Ir3", "space_group": "Amm2", "property": "relaxed structure and formation energy", "method": {"name": "r²SCAN", "program": "dft", "known_error": "On magnetic metals in our tests, it missed measured formation enthalpies by 0.08 eV per atom and volumes by 2% on average. Its competing phases and elements may have used any of our builds. Put on one zero, their energies agreed within 0.13 meV per atom in nine of ten, but about one magnetic run in fifty ended in another state."}, "notes": ["A learned potential took the relaxation's first steps, and DFT finished it. No distortion of lower symmetry was looked for, except any that an order of spins or orbitals brings, so the crystal may be unstable against one.", "The values with spin–orbit coupling rest on a further run, with no atom moved and the spins started along c. All the others leave it out.", "The hull is built from a list of measured and predicted phases of these elements, in the same method. Most of those were relaxed by a learned potential and then loosely by DFT, which in a few left the potential's cell as it was.", "In our tests the cohesive energies of 22 transition metals missed by 0.4 eV per atom on average, and a compound carries its elements' errors in proportion.", "The states at the Fermi level are averaged over about 0.1 eV.", "A label such as Mo1 counts that element's sites, in the structure's order.", "The formation energy is relative to bcc Mo, ferromagnetic fcc Co (lower in r²SCAN than its usual form) and fcc Ir.", "Our list of phases has no other structure of this formula, so none was compared.", "r²SCAN puts the magnetic metals Cr, Fe and Co too low in energy beside many of their compounds, so one that has been made can seem unstable, most of all where that element is among its competing phases. In our tests, the formation energies of CoSb, Co₂P, Zr₂Co, HfCo₂, FeGe, FeSi and Cr₃Si lay about 0.1 to 0.2 eV per atom above measured ones, but those of Pt's alloys with Cr or Fe (CrPt₃, FePt, FePt₃ and Fe₃Pt) lay about as far below.", "r²SCAN can give a metal moments that are too large, or that the real one lacks, and can choose the wrong order."], "structure": {"cell": {"a": 4.289, "b": 5.391, "c": 9.15}, "sites": [["Mo", "2a", 0, 0, 0], ["Mo", "2b", 0.5, 0, 0.3319], ["Co", "2a", 0, 0, 0.4942], ["Co", "4e", 0.5, 0.2436, 0.576], ["Ir", "2b", 0.5, 0, 0.8295], ["Ir", "4d", 0, 0.247, 0.7398]], "relaxed_in": "r²SCAN", "before_relaxation": {"source": "a calculated one from the Open Quantum Materials Database", "space_group": "Amm2", "cell": {"a": 4.286, "b": 5.405, "c": 9.213}, "sites": [["Mo", "2a", 0, 0, 0], ["Mo", "2b", 0.5, 0, 0.3358], ["Co", "2a", 0, 0, 0.4967], ["Co", "4e", 0.5, 0.2439, 0.5754], ["Ir", "2b", 0.5, 0, 0.8274], ["Ir", "4d", 0, 0.2483, 0.7399]]}}, "values": {"formation_energy_eV_per_atom": -0.139, "energy_above_hull_meV_per_atom": 81, "cohesive_energy_eV_per_atom": 5.99, "band_gap_eV": 0.0, "states_at_fermi_level_per_eV_per_atom": 0.61, "unenhanced_sommerfeld_coefficient_mJ_per_K2_per_mol_of_atoms": 1.45, "density_g_per_cm3": 14.84, "volume_Å3_per_atom": 13.22, "magnetic_order": "antiferromagnetic", "kind_of_order_is_decided_in_this_method": true, "net_moment_μB_per_formula_unit": 0.0, "formation_energy_with_spin_orbit_eV_per_atom": -0.142, "band_gap_with_spin_orbit_eV": 0.0, "states_at_fermi_level_with_spin_orbit_per_eV_per_atom": 0.62, "dimensions_of_bonding": 3, "is_polar": true, "nearest_neighbours_Å": {"Mo–Ir": 2.58, "Mo–Co": 2.59, "Co–Ir": 2.61}, "neighbours": {"Mo1": "6 Ir (2 at 2.58, 2 at 2.65 and 2 at 2.73 Å) and 6 Co (4 at 2.64 and 2 at 2.70 Å) [anticuboctahedron]", "Mo2": "6 Co (2 at 2.59, 2 at 2.61 and 2 at 2.72 Å) and 6 Ir (4 at 2.68 and 2 at 2.70 Å) [anticuboctahedron]", "Co1": "4 Mo (2 at 2.61 and 2 at 2.70 Å), 4 Ir (2 at 2.61 and 2 at 2.70 Å) and 4 Co at 2.62 Å [anticuboctahedron]", "Co2": "4 Mo (1 at 2.59, 2 at 2.64 and 1 at 2.72 Å), 4 Ir (2 at 2.62, 1 at 2.65 and 1 at 2.67 Å) and 4 Co (2 at 2.62, 1 at 2.63 and 1 at 2.76 Å) [anticuboctahedron]", "Ir1": "4 Co (2 at 2.65 and 2 at 2.67 Å), 4 Mo (2 at 2.65 and 2 at 2.70 Å) and 4 Ir at 2.65 Å [anticuboctahedron]", "Ir2": "4 Mo (1 at 2.58, 2 at 2.68 and 1 at 2.73 Å), 4 Co (1 at 2.61, 2 at 2.62 and 1 at 2.70 Å) and 4 Ir (2 at 2.65, 1 at 2.66 and 1 at 2.73 Å) [anticuboctahedron]"}, "shortest_distances_of_other_pairs_Å": {"Mo–Mo": 3.72}, "lowest_mixture_of_other_formulas": [{"formula": "MoIr2", "space_group": "Pnma", "share_of_atoms": 0.375, "formation_energy_eV_per_atom": -0.361, "structure_is_from": "Alexandria"}, {"formula": "Co", "share_of_atoms": 0.375}, {"formula": "MoIr", "space_group": "Pmma", "share_of_atoms": 0.25, "formation_energy_eV_per_atom": -0.34, "structure_is_from": "the Materials Project"}], "energy_above_that_mixture_meV_per_atom": 81}, "run_times": {"relaxation_and_ground_state": ["The learned potential PET-OMat, first guess at the structure, which DFT may not use (8 atoms): 8 s on 4 vCPUs (Intel Xeon).", "r²SCAN single point, 7 runs (8 atoms): from 23 s (420 k-points, light settings) to 52 s (420 k-points, spin-polarised, light settings) on 4 vCPUs, summing to 4.0 min.", "r²SCAN single point, 12 runs (spin-polarised): from 28 s (8 atoms, 420 k-points, light settings) to 84 s (16 atoms, 256 k-points, light settings) on 16 vCPUs (Intel Xeon), summing to 9.4 min.", "r²SCAN relaxation, 3 runs (spin-polarised, 5 steps): from 44 s (8 atoms, 360 k-points) to 80 s (16 atoms, 180 k-points) on 16 vCPUs (Intel Xeon), summing to 2.9 min.", "r²SCAN single point with band energies (16 atoms, 432 k-points, bands at 210 k-points, spin-polarised): 1.9 min on 16 vCPUs (Intel Xeon).", "r²SCAN single point with density of states (16 atoms, 108 k-points, 864-point k-mesh for the density of states, spin-polarised): 68 s on 16 vCPUs (Intel Xeon).", "r²SCAN+SOC single point with density of states (16 atoms, 108 k-points, 864-point k-mesh for the density of states): 5.0 min on 16 vCPUs (Intel Xeon).", "Together these used 5.7 vCPU-hours."]}}